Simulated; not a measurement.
{"formula": "Cs4Be3O5", "space_group": "C2/c", "property": "effective masses", "method": {"name": "r²SCAN without spin–orbit coupling or phonons, as the bare bands' conductivity masses, averaged over each edge's carriers at 300 K", "program": "The DFT code and BoltzTraP2 26.3.1", "known_error": "We have no test on bands as narrow as its holes', whose masses depend strongly on the functional, and whose real carriers often hop as small polarons, while in our tests the electrons' masses of 12 semiconductors were 8% off HSE06's."}, "notes": ["A carrier's mass is the harmonic mean over directions.", "The distance to the next band is the least at one k-point, among the states within 0.1 eV of the edge.", "Coordinates of k are in the reciprocal axes of the conventional cell.", "The remaining notes are on the crystal's structure and ground state.", "The gap in r²SCAN is typically 20 to 30% too narrow, by our tests."], "values": {"electron_mass_mₑ": 0.45, "electron_masses_by_direction_mₑ": {"along b": 0.39, "at 9° from the normal to the bc plane": 0.44, "at 9° from c": 0.54}, "electron_density_of_states_mass_mₑ": 0.44, "effective_density_of_conduction_states_at_300_K_per_cm3": 7.4e+18, "conduction_bottom_at": "Γ", "distance_to_the_next_conduction_band_eV": 0.18, "hole_mass_mₑ": 7.6, "hole_masses_by_direction_mₑ": {"at 9° from the normal to the ab plane": 4.7, "along b": 7.9, "at 9° from a": 17}, "hole_density_of_states_mass_mₑ": 11, "effective_density_of_valence_states_at_300_K_per_cm3": 9.1e+20, "valence_top_at": "near k = (0.41, 0, −0.59)", "distance_to_the_next_valence_band_eV": 0.0}, "structure": {"cell": {"a": 11.501, "b": 7.349, "c": 11.962, "beta": 117.65}, "sites": [["Cs", "8f", 0.1615, 0.0989, 0.0691], ["Cs", "8f", 0.1654, 0.397, 0.5944], ["Be", "4e", 0, 0.0272, 0.25], ["Be", "4e", 0, 0.318, 0.25], ["Be", "4e", 0, 0.7366, 0.25], ["O", "4e", 0, 0.5277, 0.25], ["O", "8f", 0.0543, 0.1837, 0.3652], ["O", "8f", 0.1063, 0.1318, 0.749]], "relaxed_in": "r²SCAN", "starting_structure": "a calculated one from the Open Quantum Materials Database"}, "ground_state": {"method": "r²SCAN", "program": "dft", "energy_above_hull_meV_per_atom": 9, "magnetic_order": "none"}, "run_times": {"this_property": ["r²SCAN single point with band energies, 6 runs (24 atoms, 24 k-points): from 8 s (bands at 42 k-points) to 2.8 min (bands at 320 k-points) on 16 vCPUs, summing to 6.5 min.", "r²SCAN single point with band energies (24 atoms, 24 k-points, bands at 1 k-point): 17 s on 4 vCPUs (Intel Xeon).", "BoltzTraP2, band interpolation and Boltzmann transport (24 atoms, 14 bands, 558 irreducible k-points): 24 s on 4 vCPUs (AMD EPYC).", "Together these used 1.8 vCPU-hours."]}}